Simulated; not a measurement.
{"what": "One Xe atom of 6.8 eV hits bare Pt(111), at 30° from the normal, as an ion from a plasma would", "aimed_at": "point 8 of an evenly scattered sequence, travelling at 143° from the x axis", "series": "Other records change one of the energy, the projectile, the angle, the aim and the surface.", "method": "Born–Oppenheimer dynamics on r²SCAN forces from plane-wave PAW DFT in VASP, at a cutoff of 400 eV, with the PAW files Pt and Xe_GW, the Γ point, Gaussian smearing of 0.2 eV and no dipole correction. Our script moved the atoms by velocity Verlet, with a varying time step. The slab was relaxed in r²SCAN, to forces of 0.02 eV/Å, and starts at rest, with no thermal or zero-point motion. The Xe arrives as a neutral atom with 6.8 eV far from the surface, and stands for an ion that has been neutralised on its way in. The atoms at the slab's back are on weak springs, with friction and a mass of at least 16 daltons, so that they take up the shock as a deep solid would. Atoms over 5.5 Å to the side of the first contact have a weaker friction, which takes up what would have spread sideways, unless the projectile has touched them or they're off their sites. Spin-polarised states are tried as atoms come loose, but only for H and for those with two or more unpaired electrons when free, and not always for fast ones, which can be taken out from 1 Å beyond a bond's length. If a trial's state is lower, and the atom or group that gains the moment is loose, that gets the difference back as motion, having been pulled back by too high a state. Otherwise the difference is lost. Whatever comes clear of the slab is taken out of the cell, and its energy is corrected for the rest of its way by calculating it and the slab apart. The run ends 60 fs after the last atom had 1 eV or was on its way out, or at a limit of time or steps. It goes on for up to 510 fs after the hardest collision while a halogen, or a projectile heavier than He, is driven in and most of the energy is potential, since it may then rebound. If a bond has changed, an atom other than H is over 2 Å from its place, or the slab has gained or lost an atom, it's then relaxed with its back held, which is a sudden quench.", "surface": "The slab was cut from the bulk crystal, with 5 atomic layers. The lowest 2 are held at the bulk's places. For this impact it was repeated sideways, to 2.33 times the area. The cell is Pt₁₄₀, over 187 Å², and 9.0 Å thick. Here only 28 atoms count as its back, and the rest are free.", "known_errors": "This is one trajectory, and no yield or mean. The first collision changes smoothly with the aim and the energy, but what leaves and what damage stays can change wholly with a shift of a few tenths of an Å, as a real surface's vibrations would bring. The surface is undamaged, where one under a plasma is soon disordered. The electrons stay in their ground state, so an ion's neutralisation energy and any heating of the electrons are left out. The usual cells' sizes and frictions were tested with the learned potential NEP89 and a ZBL repulsion, on 780 impacts of Ar at 25 to 75 eV on 13 surfaces, against cells of about 800 to 1,500 atoms, which for the amorphous ones were wider but no deeper. The projectile's fate was the same in 97%, and the energy that it kept differed by a mean 0.4% of the impact's. Where either cell lost an atom off its top, both lost as many in about 70%. The counts of broken bonds differed by 28% of their mean. In r²SCAN this method passed our check against measured scattering and trapping of noble gases on Pt and W, which doesn't test damage or sputtering. For Xe of 4 to 14 eV on Pt(111), the 89 of 96 trajectories that left at the measured angles lost a mean 47% of their energy, against 53% measured at 800 K (Rettner, Barker and Bethune, Phys. Rev. Lett. 67, 2183 (1991), read off a later replot). Their mean error was 11% of the loss, and 34% of its larger changes, of which 94% had the right sign. That met the mark that we had set beforehand. Of He atoms of 8, 15 and 25 eV on W(100), in a narrower cell of 64 atoms with the c(2×2) reconstruction, 0 of 32, 4 of 32, 9 of 32 weren't reflected, which a thin slab and a short run overstate, against 1%, 6%, 20% measured (van Gorkum and Kornelsen, Radiat. Eff. 52, 25 (1980)). That met the mark that we had set beforehand.", "depths": "Depths count down from the host's top, which is the highest atom of its own elements in the slab at rest, outside any loose molecule, and are negative above that. Bonds are judged by distance.", "first_atoms_near_the_line_of_flight_in_r²SCAN": [{"atom": "Pt", "depth_Å": 0.0, "off_the_line_by_Å": 1.73, "bonded_to": "9 Pt", "its_shortest_bond_Å": 2.77, "Bader_charge_e": -0.05}, {"atom": "Pt", "depth_Å": 0.0, "off_the_line_by_Å": 1.21, "bonded_to": "9 Pt", "its_shortest_bond_Å": 2.77, "Bader_charge_e": -0.05}, {"atom": "Pt", "depth_Å": 0.0, "off_the_line_by_Å": 1.65, "bonded_to": "9 Pt", "its_shortest_bond_Å": 2.77, "Bader_charge_e": -0.05}, {"atom": "Pt", "depth_Å": 2.33, "off_the_line_by_Å": 0.58, "bonded_to": "12 Pt", "its_shortest_bond_Å": 2.78, "Bader_charge_e": 0.04}], "outcome_in_r²SCAN": "The Xe is reflected, and keeps 2.45 eV (36.1% of its energy). Nothing else leaves within 407 fs. No bond is left broken or new.", "the_trajectory_in_r²SCAN": {"fs": 407, "steps": 77, "the_projectile's_greatest_depth_Å": -1.61, "its_closest_approaches_Å": {"Pt": 2.22}, "what_came_clear": [{"what": "Xe", "through": "the top", "clear_after_fs": 347, "kinetic_energy_far_away_eV": 2.45, "degrees_from_the_normal": 47, "turned_by_degrees": 103, "cost_of_the_rest_of_its_way_when_taken_out_eV": 0.05}], "greatest_kinetic_energy_of_one_of_the_slab's_atoms_eV": {"Pt": {"in_the_trajectory": 1.44, "from_a_head-on_collision_of_two_free_atoms": 6.54}}, "where_the_energy_is_at_the_end_eV": {"the_motion_of_all_that_left": 2.45, "the_motion_of_all_that_stayed": 1.92, "potential_energy": 1.32, "taken_up_by_friction": 1.09, "lost_by_the_total's_error": 0.01}, "some_steps": {"columns": ["fs", "the projectile's depth, Å", "its kinetic energy, eV", "its nearest atom, Å", "the slab's kinetic energy, eV", "the potential energy, eV"], "rows": [[1.3, -4.36, 6.86, "Pt 4.47", 0.0, -0.06], [24.0, -3.74, 6.91, "Pt 3.91", 0.0, -0.11], [44.4, -3.17, 6.89, "Pt 3.46", 0.0, -0.09], [65.0, -2.61, 6.55, "Pt 2.95", 0.0, 0.25], [86.6, -2.06, 5.25, "Pt 2.48", 0.06, 1.48], [113.4, -1.64, 1.8, "Pt 2.22", 1.13, 3.89], [119.4, -1.61, 1.48, "Pt 2.22", 1.66, 3.68], [161.4, -1.93, 2.35, "Pt 2.81", 1.85, 2.59], [197.4, -2.4, 2.6, "Pt 2.98", 1.81, 2.34], [233.4, -2.9, 2.63, "Pt 3.27", 1.17, 2.85], [305.4, -3.88, 2.54, "Pt 4.14", 1.59, 2.24], [341.4, -4.36, 2.5, "Pt 4.67", 2.12, 1.53], [383.4, null, null, null, 2.28, 1.12]]}}, "the_hardest_collision": {"about": "The step with the greatest force on the projectile, before anything had left. Its potential energy counts from the slab at rest and the projectile far away, and is a single point in each method on r²SCAN's structures. ", "fs": 113.4, "depth_Å": -1.64, "nearest_atom": "Pt", "distance_Å": 2.22, "r²SCAN_force_eV_per_Å": 11.3, "the_projectile's_kinetic_energy_eV": 1.8, "potential_energy_eV": {"r²SCAN": 3.89, "r²SCAN+rVV10": 3.54, "PBEsol": 3.17, "RPBE": 4.83}, "the_methods'_spread": "1.66 eV, which is 24% of the impact's energy"}, "starting_structure": {"about": "36 atoms at and beneath the first contact, relaxed in r²SCAN. All places are in Cartesian Å, with x and y from the aim, and z from the host's top. The line of flight crosses x = y = 0 at z = 2.00.", "cell": [[14.422, 2.776, 0.0], [-9.615, 11.102, 0.0], [0.0, 0.0, 23.0]], "atoms": ["Pt 0.88 -1.75 0.00", "Pt -1.52 -0.36 0.00", "Pt -1.52 2.41 0.00", "Pt 3.29 2.41 0.00", "Pt 3.29 -3.14 0.00", "Pt 0.88 -4.53 0.00", "Pt -3.92 1.02 0.00", "Pt 5.69 1.02 0.00", "Pt 0.89 1.02 0.00", "Pt 3.29 -0.37 0.00", "Pt -1.52 -3.14 0.00", "Pt 0.89 3.80 0.00", "Pt -3.92 -1.75 0.00", "Pt 5.69 -1.75 0.00", "Pt -1.52 5.19 0.00", "Pt 0.09 -0.36 -2.33", "Pt 2.49 1.02 -2.33", "Pt 2.49 -1.75 -2.33", "Pt 0.08 2.41 -2.33", "Pt 0.08 -3.14 -2.33", "Pt -2.32 1.03 -2.33", "Pt -2.32 -1.75 -2.33", "Pt 4.89 -0.36 -2.33", "Pt 2.49 3.80 -2.33", "Pt 2.49 -4.52 -2.33", "Pt -2.32 3.80 -2.33", "Pt -2.32 -4.52 -2.33", "Pt -4.72 -0.36 -2.33", "Pt 4.89 2.41 -2.33", "Pt 4.89 -3.14 -2.33", "Pt 1.69 -0.36 -4.62", "Pt -0.72 1.03 -4.62", "Pt -0.72 -1.75 -4.62", "Pt 1.69 2.42 -4.62", "Pt 1.69 -3.13 -4.62", "Pt -3.12 -0.36 -4.62"]}, "run_times": ["r²SCAN relaxation in VASP (140 atoms): 4,048 s on 32 vCPUs (AMD EPYC).", "single points of a free atom or molecule in VASP, in several spin states (r²SCAN) (1 atoms): 139 s on 16 vCPUs (AMD EPYC).", "a leg of a r²SCAN trajectory in VASP (141 atoms): 11,669 s on 32 vCPUs (Intel Xeon).", "single points in VASP (r²SCAN, r²SCAN+rVV10, PBEsol, RPBE), 2 runs (140 to 141 atoms): 1,139 to 1,678 s each on 32 vCPUs (AMD EPYC, Intel Xeon).", "single points of a free atom or molecule in VASP, in several spin states (r²SCAN, r²SCAN+rVV10, PBEsol, RPBE) (1 atoms): 111 s on 16 vCPUs (AMD EPYC).", "r²SCAN single point in VASP, with Bader's charges by critic2 (140 atoms): 1,088 s on 32 vCPUs (Intel Xeon)."]}